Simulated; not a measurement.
{"formula": "Sr3Ge3Si", "space_group": "C2/m", "property": "orbital make-up of the electronic states", "method": {"name": "r²SCAN, with Löwdin's projections of the states", "program": "our DFT code", "known_error": "In our tests on 61 crystals, our DFT code and VASP agreed within 0.05 eV on a centre and 1 point on a share nine times in ten, but another choice of orbitals often changes a share by 10 to 60% of itself, and typically moves a centre by 0.1 eV, or by 0.3 for an early metal's d and 0.7 for a metal's p."}, "notes": ["Our DFT code projects the states on free atoms' orbitals, made orthogonal by Löwdin's method, and our own script averages over energy, so counts and shares are approximate.", "A shell's centre is the mean energy of the middle 80% of its filled states, over all its element's atoms, and its marks are the means around their 10% and 90% points. Its count includes its share of the bonds, so a formally empty shell has one too.", "Energies are from the Fermi level, and states are counted down to −17 eV. A shell may have gaps between its marks, so its centre is a mean and needn't be a level. Weight in a distant band can pull a mark far out, and the centre too.", "Densities of states are of both spins, and are converged to about 5%, except beside narrow peaks and in dips. Those at the Fermi level are averaged over about 0.1 eV, so beside a steep edge they take in its tail.", "The rest of the states lies in shells that aren't named, such as most elements' outer s, or in no orbital, as between the atoms. Most metals' empty p shells aren't projected on, so their neighbours' counts and shares take in part of that weight.", "The empty d shell of Sr is projected on for the shares, and not for the counts.", "The d shell of Sr is wide enough to take in part of the neighbours' states, so its weight at the Fermi level can be too high."], "values": {"filled_shells": {"Ge 4s": {"electrons_per_atom": 1.6, "centre_eV": -8.49, "lower_mark_eV": -10.8, "upper_mark_eV": -4.2}, "Ge 4p": {"electrons_per_atom": 3.4, "centre_eV": -2.61, "lower_mark_eV": -6.3, "upper_mark_eV": -0.9}, "Si 3p": {"electrons_per_atom": 3.0, "centre_eV": -3.78, "lower_mark_eV": -8.8, "upper_mark_eV": -1.2}}, "states_at_the_fermi_level_per_eV_per_atom": 0.34, "mean_states_per_eV_per_atom_in_ranges_from_the_fermi_level": {"−1.5 to 0 eV": 0.33, "−0.3 to 0 eV": 0.19, "0 to 0.3 eV": 0.44, "0 to 1.5 eV": 0.55}, "shares_at_the_fermi_level_percent": {"Sr 4d": 46, "Ge 4p": 34, "Si 3p": 5, "Ge 4s": 3, "the rest": 12}, "states_at_the_fermi_level_per_eV_per_atom_of_its_element": {"Sr 4d": 0.37, "Ge 4s": 0.028, "Ge 4p": 0.27, "Si 3p": 0.11}}, "structure": {"cell": {"a": 11.667, "b": 4.765, "c": 14.275, "beta": 110.42}, "sites": [["Sr", "4i", 0.019, 0, 0.3843], ["Sr", "4i", 0.1033, 0, 0.9213], ["Sr", "4i", 0.237, 0, 0.2323], ["Ge", "4i", 0.3141, 0, 0.459], ["Ge", "4i", 0.3979, 0, 0.9231], ["Ge", "4i", 0.4709, 0, 0.7676], ["Si", "4i", 0.2684, 0, 0.6163]], "relaxed_in": "r²SCAN", "starting_structure": "a calculated one from the Alexandria database"}, "ground_state": {"method": "r²SCAN", "program": "our DFT code", "energy_above_hull_meV_per_atom": 76, "magnetic_order": "none"}, "notes_on_the_results": {"notes": ["Within 1.5 eV of the Fermi level the density of states, per eV and atom and averaged over about 0.1 eV, is highest (0.68) at +1.40 eV. Within 1.5 eV of the Fermi level it is lowest (0.11) at −0.30 eV."]}, "run_times": {"this_property": ["Our DFT code, r²SCAN single point with density of states, 2 runs (14 atoms, 8×8×8 k-mesh, 15×15×15 k-mesh for the density of states): 6.0 to 8.4 min each on 16 vCPUs (Intel Xeon).", "Of these, the runs added for the analysis of the shells (methods run: r²SCAN) used 2.2 vCPU-hours.", "Of these, the runs added for the analysis of the Fermi level (methods run: r²SCAN) used 96 vCPU-minutes.", "A calculation may also rest on runs that weren't added for it."]}}